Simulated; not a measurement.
{"formula": "Ag3TaSe2S2", "space_group": "Cmm2", "property": "Seebeck coefficient against doping and temperature", "of": {"carriers": "holes"}, "method": {"name": "Boltzmann equation at a constant relaxation time, on HSE06's bands with spin–orbit coupling, as our own script fitted them to its levels and r²SCAN's", "program": "The DFT code and BoltzTraP2 26.3.1", "known_error": "In our only tests with gaps over 1 eV in r²SCAN, on three oxides and TiCoSb, whose gaps reach 2.2 eV, it fell short of all 14 measured coefficients, typically by a third."}, "notes": ["BoltzTraP2 interpolated the bands from 246 k-points that symmetry leaves distinct, and misses further points near the edges by about 1 meV.", "Each mass is that of one parabolic band with as many holes and the same conductivity or Seebeck coefficient.", "The values without an axis are for grains of all orientations side by side.", "While one sign of carrier conducts, the coefficient depends on how the relaxation time changes with energy, and not on its length. The second set of values has scattering in proportion to the density of states, which in doped crystals missed measurements by more, nearly always falling short, and sometimes had the wrong sign.", "Doping only moves the Fermi level in the static crystal's bands, which is crude at 10²¹ per cm³. Phonon drag and polarons are left out, and whether the crystal can be so doped or so heated isn't calculated.", "The remaining notes are on the crystal's structure and ground state.", "r²SCAN+rVV10 puts Cu's and Ag's filled d levels too high, so such a compound's gap is typically 0.6 to 1.1 eV too narrow, and can close."], "values": {"net_doping_per_cm3": [1e+18, 1e+19, 1e+20, 1e+21], "seebeck_coefficient_microvolt_per_K": {"300 K": [482, 291, 154, 69], "600 K": [642, 446, 264, 115], "900 K": [714, 517, 324, 147]}, "seebeck_coefficient_with_scattering_by_density_of_states_microvolt_per_K": {"300 K": [392, 199, 50, 39], "600 K": [512, 316, 142, 66], "900 K": [598, 401, 215, 90]}, "seebeck_coefficient_by_axis_microvolt_per_K": {"a": {"300 K": [479, 288, 148, 65], "600 K": [634, 438, 257, 111], "900 K": [708, 510, 317, 143]}, "b": {"300 K": [496, 306, 165, 69], "600 K": [653, 456, 272, 116], "900 K": [719, 521, 327, 147]}, "c": {"300 K": [471, 281, 147, 73], "600 K": [638, 442, 264, 120], "900 K": [716, 518, 326, 151]}}, "conductivity_over_relaxation_time_1e18_per_ohm_m_s": {"300 K": [0.036, 0.36, 3.3, 29], "600 K": [0.031, 0.31, 3.0, 27], "900 K": [0.028, 0.28, 2.8, 26]}, "conductivity_over_relaxation_time_by_axis_1e18_per_ohm_m_s": {"a": {"300 K": [0.039, 0.38, 3.4, 28], "600 K": [0.032, 0.32, 3.1, 26], "900 K": [0.028, 0.28, 2.7, 24]}, "b": {"300 K": [0.034, 0.34, 3.4, 33], "600 K": [0.033, 0.33, 3.3, 31], "900 K": [0.031, 0.31, 3.1, 29]}, "c": {"300 K": [0.036, 0.35, 3.0, 26], "600 K": [0.029, 0.29, 2.8, 25], "900 K": [0.026, 0.26, 2.6, 24]}}, "fermi_level_below_the_valence_band_top_eV": {"300 K": [-0.07, -0.01, 0.08, 0.23], "600 K": [-0.23, -0.11, 0.02, 0.21], "900 K": [-0.41, -0.23, -0.05, 0.18]}, "conductivity_mass_in_electron_masses": {"300 K": [0.77, 0.78, 0.87, 0.98], "600 K": [0.9, 0.9, 0.93, 1.0], "900 K": [0.99, 0.99, 1.0, 1.1]}, "seebeck_mass_in_electron_masses": {"300 K": [0.91, 0.95, 1.4, 2.4], "600 K": [1.6, 1.6, 1.8, 2.1], "900 K": [1.8, 1.9, 1.9, 2.0]}, "highest_power_factor_over_relaxation_time_1e10_W_per_m_K2_s": {"300 K": 14, "600 K": 38, "900 K": 56}, "doping_at_that_power_factor_per_cm3": {"300 K": 7e+20, "600 K": 8e+20, "900 K": 9e+20}, "seebeck_coefficient_at_that_power_factor_microvolt_per_K": {"300 K": 83, "600 K": 132, "900 K": 158}, "with_a_coefficient_of_at_least_100_microvolt_per_K": {"highest_power_factor_over_relaxation_time_1e10_W_per_m_K2_s": {"300 K": 14}, "doping_at_that_power_factor_per_cm3": {"300 K": 4e+20}, "seebeck_coefficient_at_that_power_factor_microvolt_per_K": {"300 K": 101}}, "gap_of_these_bands_eV": 2.54}, "structure": {"cell": {"a": 8.367, "b": 8.825, "c": 6.077}, "sites": [["Ag", "2a", 0, 0, 0], ["Ag", "4c", 0.25, 0.25, 0.4994], ["Ta", "2a", 0, 0, 0.5006], ["Se", "4d", 0.2437, 0, 0.7333], ["S", "4e", 0, 0.2138, 0.2773]], "relaxed_in": "r²SCAN+rVV10", "starting_structure": "a guess, made by putting other elements into another crystal's structure, and relaxing or resizing it with learned potentials"}, "ground_state": {"method": "r²SCAN+rVV10", "program": "dft", "energy_above_hull_meV_per_atom": 53, "magnetic_order": "none"}, "notes_on_the_results": {"notes": ["The bands are r²SCAN's, corrected by a fit to HSE06's own levels at 50 k-points. Near the edges the fit misses a point that is left out of it by about 4 meV, on average.", "The bands have a gap of 2.54 eV, against a gap of 1.95 eV in r²SCAN with spin–orbit coupling.", "Within 0.3 eV of their top, the valence bands have maxima at the zone-boundary point k = (0, 1, 0.5) (one valley), at the zone-boundary point k = (0, 1, 0.5) (one valley, 0.08 eV lower) and at the zone-boundary point k = (0, 1, 0.5) (one valley, 0.14 eV lower). Here k is in the reciprocal axes of the conventional cell. Valleys with a barrier of under 15 meV between them count as one.", "The highest power factor is sought among the dopings of 10¹⁷ to 10²¹ per cm³ that give the coefficient the carriers' own sign, and leave the Fermi level within 0.5 eV of the gap. At 300 K its coefficient is under 100 μV/K in size, so the carriers' own conduction of heat would leave a poor thermoelectric."]}, "run_times": {"this_property": ["r²SCAN single point, 2 runs (8 atoms): 7 s (48 k-points) and 15 s (180 k-points) on 4 vCPUs (AMD EPYC).", "r²SCAN single point with band energies, 2 runs (8 atoms, 48 k-points): 11 s (bands at 32 k-points) and 19 s (bands at 70 k-points) on 4 vCPUs (AMD EPYC).", "r²SCAN+SOC single point with band energies, 4 runs (8 atoms, 48 k-points): from 15 s (bands at 39 k-points) to 31 s (bands at 78 k-points) on 16 vCPUs (AMD EPYC), summing to 1.8 min.", "r²SCAN+SOC single point with band energies, 3 runs (8 atoms, 48 k-points): from 19 s (bands at 3 k-points) to 26 s (bands at 7 k-points) on 4 vCPUs (AMD EPYC), summing to 70 s.", "Gaussian-process model of a hybrid's correction to the bands, 4 runs: 1 to 2 s each on 4 vCPUs (AMD EPYC), summing to 7 s.", "HSE06+SOC single point with band energies, 3 runs (8 atoms, 3×3×3 k-mesh, light settings): from 1.8 min (bands at 12 k-points) to 2.1 min (bands at 18 k-points) on 16 vCPUs (AMD EPYC), summing to 5.9 min.", "BoltzTraP2, band interpolation and Boltzmann transport (8 atoms, 18 bands, 246 irreducible k-points): 5 s on 4 vCPUs (AMD EPYC).", "BoltzTraP2, band interpolation and search for valleys (8 atoms, 18 bands, 246 irreducible k-points): 3 s on 4 vCPUs (AMD EPYC).", "Together these used 2.2 vCPU-hours."]}}